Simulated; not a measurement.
{"formula": "LaNi2SnAs", "space_group": "P4/nmm", "property": "optical response and colour of a metal", "method": {"name": "r²SCAN", "program": "dft", "known_error": "In our tests on 21 metals, its reflectance near 633 nm missed the measured one by 4 percentage points in the median, but by 19 to 28 in copper, TiN and AuAl₂, and in an earlier test by 38 in VN."}, "notes": ["The spectrum is that of independent particles, without local fields or spin–orbit coupling. The free electrons' damping isn't calculated, but taken as 0.1 eV. The transitions between bands are smeared by 0.1 eV, and their lifetimes, which would smooth peaks and dips, are left out.", "A reflectance is a flat surface's at normal incidence, and the colour is that of its mirror reflection in daylight. They and ε are means over polarisations. The film is free-standing and has that mean ε, and the sunlight is AM1.5G. The sphere is far smaller than the wavelength, and a value for a range is a mean over photon energy. The dip is the lowest clear local minimum from 390 to 750 nm, and its place is only rough.", "r²SCAN misplaces the f levels of La, so the transitions from or to them are unreliable.", "The lowest plasmon is taken as the first energy at which ε₁ rises through zero with an ε₂ under 2, or under 5 if that zero is sharp. The strongest peak of energy loss can lie far higher. Over 8 eV ε₁ often grazes zero, so the plasmon can be many eV wide, and another zero could have counted. Its energy hasn't been tested against measurement."], "structure": {"origin_choice": 2, "cell": {"a": 4.41, "c": 9.713}, "sites": [["La", "2c", 0.25, 0.25, 0.2618], ["Ni", "2a", 0.75, 0.25, 0], ["Ni", "2c", 0.25, 0.25, 0.5976], ["Sn", "2c", 0.25, 0.25, 0.8681], ["As", "2b", 0.75, 0.25, 0.5]], "relaxed_in": "r²SCAN", "starting_structure": "a calculated one from the Open Quantum Materials Database"}, "values": {"unscreened_plasma_energy_of_free_electrons_eV": 3.82, "least_unscreened_plasma_energy_over_polarisations_eV": 2.67, "polarisation_of_plasmon_and_onset": "across c", "lowest_plasmon_eV": 14.55, "interband_onset_eV": null, "reflectance_percent": {"450 nm": 44, "550 nm": 46, "633 nm": 51, "650 nm": 51}, "permittivity_at_633_nm": {"ε1": -1.0, "ε2": 16}, "dip_in_reflectance": {"wavelength_nm": 400, "reflectance_percent": 35}, "interband_ε2": {"0.5 eV": 41, "0.75 eV": 38, "1 eV": 32, "1.25 eV": 22, "1.5 eV": 18, "2 eV": 15, "3 eV": 8.4, "5 eV": 9.2}, "plasmonic_quality_−ε1/ε2_at_633_nm": 0.07, "colour_CIELAB": {"L*": 74, "a*": 2, "b*": 4, "C*": 5}, "sunlight_absorbed_by_an_opaque_piece_percent": 45, "daylight_through_a_10_nm_film_percent": 33, "width_of_hyperbolic_range_eV": 0.0, "absorption_of_a_small_sphere_in_water_um2_per_um3": {"400 to 700 nm": 19, "700 to 1350 nm": 6.7}, "mean_interband_ε2_from_800_to_2500_nm": 29}, "ground_state": {"method": "r²SCAN", "program": "dft", "energy_above_hull_meV_per_atom": 125, "magnetic_order": "none"}, "notes_on_the_results": {"notes": ["The free electrons' plasma energy is 3.82 eV (4.3 across c and 2.7 along c). The plasmon is given for light polarised across c, where the crystal conducts best. That polarisation's ε₁ first rises through zero at 2.38 eV, but with an ε₂ of 13 that is too damped to count as a plasmon. The lowest zero that is sharp, or has little loss, is the plasmon at 14.55 eV.", "Up to 8 eV, the mean ε₂ of the transitions between bands has local peaks of 13 at 3.7 eV and 8.3 at 6.0 eV. For light polarised across c, the ε₂ of the transitions between bands is already over 1 at 0.3 eV, the lowest energy that is looked at, so no onset is given. A clear window, in which it stays under 1 just above the plasmon, is looked for only where the plasmon lies under 5 eV.", "At 633 nm, depending on the polarisation, it reflects 52% across c and 49% along c, a contrast of 3 points.", "Between 0.5 and 5 eV, a small sphere of it in water absorbs with its most prominent peak at 2.96 eV, where its cross-section for each volume is 28 μm² per μm³ and ε is 0.03 + 8.9i for the polarisation that absorbs most. By 5 eV that cross-section has risen further, to 57. The sphere's plasmon needs ε₁ near −3.5 and a small ε₂.", "From 5.42 eV to 6.13 eV, ε₁ is negative for one polarisation and positive for another, and that is the widest of several such stretches. But to count as hyperbolic it has to be larger in size than ε₂ in both, and no such range is 0.05 eV wide. Within that stretch it comes nearest at 5.62 eV, where ε is −1.2 + 6.9i across c and 1.1 + 6.1i along c."]}, "run_times": {"this_property": ["r²SCAN single point with independent-particle optics (10 atoms, 294 k-points, 147-point k-mesh for the optics, 178 bands, k·p interpolation between the k-points): 2.8 min on 4 vCPUs (Intel Xeon)."]}}